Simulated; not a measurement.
{"property": "binding of a point defect to a dislocation", "host": "GaAs", "host_structure": "zinc-blende", "dislocation": "Frank partial of vacancy type", "burgers_vector": "1/3⟨111⟩, 3.27 Å long", "line": "⟨110⟩", "fault_plane": "{111}", "core": "Ga core", "form": "a bonding that the learned potential proposed, split or spread over 8 Å", "defect": "As in place of Ga", "series": ["Substitutes for Ga, and its vacancy, at the Frank partial of vacancy type (Ga core) in GaAs, by defect", "As in place of Ga at the dislocations of GaAs, by dislocation"], "definition": "The defect's energy in the perfect crystal less that at its best place found at the core, each over the same cell without it, so that a positive value means attraction. The defect is defined by the atoms added and removed, and may take any shape. The main value has the Fermi level at the middle of each method's own gap, and on each side the charge that HSE06 makes stable there, among those found. The cores' own bands keep their filling.", "cell": "A periodic cell of 616 atoms, 16.0 Å long along the line, has two straight dislocations of opposite sign, joined by a ribbon of intrinsic stacking fault. Each lies 18 Å from the nearest other, and the cell was strained to cancel its mean stress, except along the line. The two cores are chemically unlike, and can carry opposite charges, which shifts each one's electrostatic potential. One dislocation takes the defect.", "method": "Plane-wave PAW DFT in our DFT code, at 0 K, with no vibrations or spin–orbit coupling. Every run has a cutoff of 330 eV (the middle of its fade, and below the program's default for many elements), with our DFT code's larger frozen core for As, and Gaussian smearing of 0.01 eV. r²SCAN relaxed the structures, at its own lattice. The values in HSE06 and a dielectric-dependent r²SCAN hybrid (8.6% exact exchange, which is 1/ε∞ in r²SCAN) are single points on those. Each supercell's energy follows our DFT code's search for lower electronic states, magnetic ones included. The reference is a perfect supercell of 576 atoms with the same length along the line. Forces are under 0.02 eV/Å, at the k-point (¼, ¼, ¼). Charged cells have Kumagai and Oba's correction, with r²SCAN's static permittivity (a mean of 13.7), and the two cells are aligned by the potential at the atoms farthest from the cores. A charge counts only where our own test finds its carriers bound to the defect, and not spread through the cell or along a core. A carrier that only a hybrid's own relaxation would trap is missed.", "search": "At the core the learned potential PET-MAD made 62 relaxations, from unlike sites and from random leaps. At each charge of the main search another learned potential relaxed 42 starts. DFT relaxed 36 structures: the lowest of those and some sites picked for their strain or bonding, and at other charges its own lowest and some with a bond opened. The perfect crystal was searched likewise, with 15 in DFT.", "known_errors": "This kind of calculation missed its small check against measurements. In Si, r²SCAN binds neutral O 44% and neutral B 90% more strongly than measured, and neutral Au 53% more weakly, though measurements average over sites. A weaker check of sites, mostly against images of nitride alloys, passed with 9 of 10: in eight cases in GaN, AlN and diamond (four from one experiment) r²SCAN puts the solute on the observed side of the core, as its size alone would, and in GaN it picks the dislocation that gathers more Al, but not the one that gathers more Mg. Binding energies in other hosts, and the charge levels, are unchecked. In 15 repeats, a cell with 1.8 times the atoms changed r²SCAN's binding by 0.025 eV (3%) on average, and by up to 0.08 eV (20%) for a charged dopant in GaAs. In 5, a longer line changed it by 0.016 eV (1%) on average. In 29 random cases, two searches from different seeds, one twice as wide and neither with exchanges of atoms, gave main values within 0.05 eV in 25. For a vacancy and an interstitial in SiC they differed by 0.6 and 0.7 eV (19 and 66%). In 6 cases the energy at some charge differed by over 0.1 eV, so the other charges and the levels are less sure. On 67 bindings in 14 semiconductors, r²SCAN in VASP differed by 0.024 eV (2%) on average, and at most by 0.18 eV (43%), for Cu in InP. That leaves out five in which VASP ended in another spin state, and those in which it gave no value. In 58 tests of r²SCAN, PBEsol and RPBE on small cells, these settings gave forces within 0.5% of those at 600 eV with the default cores.", "charge": {"at_the_core": 0, "in_the_perfect_crystal": 1}, "binding_energy_eV": {"r²SCAN": 1.89, "HSE06": 1.94, "dielectric-dependent r²SCAN hybrid": 2.01}, "agreement": "All find attraction. They span 0.12 eV, or 6% of their mean size.", "by_charge": {"+2": {"r²SCAN at the core": "3 As + 1 Ga at 2.43–2.71 Å, 0.0 μB", "r²SCAN in the perfect crystal": "4 As at 2.49 Å, 0.0 μB", "binding_eV": {"r²SCAN": 1.35, "HSE06": 1.39}}, "+1": {"r²SCAN at the core": "3 As + 1 Ga at 2.43–2.64 Å, 1.0 μB, and metastable, as freeing carriers to a band gains 0.46 eV", "r²SCAN in the perfect crystal": "4 As at 2.55–2.56 Å, 1.0 μB"}, "0": {"r²SCAN at the core": "2 As + 2 Ga at 2.46–2.53 Å, 0.0 μB", "r²SCAN in the perfect crystal": "4 As at 2.60–2.61 Å, 0.0 μB", "binding_eV": {"r²SCAN": 2.02, "HSE06": 2.11}}, "−1": {"r²SCAN at the core": "1 As + 2 Ga at 2.37–2.48 Å, 1.0 μB", "r²SCAN in the perfect crystal": "3 As at 2.51–2.53 Å, 1.0 μB, and metastable, as freeing carriers to a band gains 0.60 eV"}, "−2": {"r²SCAN at the core": "2 Ga + 1 As at 2.40–2.48 Å, 0.0 μB", "r²SCAN in the perfect crystal": "4 As at 2.53–3.12 Å, 0.0 μB, and metastable, as freeing carriers to a band gains 1.17 eV"}}, "charge_levels": {"about": "Transitions between the charges that count, in eV above the perfect crystal's valence edge, so with no shallow, hydrogen-like ones. HSE06 has only the charges that r²SCAN makes stable in or near its gap, at the core or in the crystal. The core's are given only within the window in which the clean core stays neutral, as judged by the clean array's bands and by opening a bond to trap two carriers.", "r²SCAN": {"crystal's_gap": 0.96, "in_the_perfect_crystal": {"+2/+1": 0.22, "+1/0": 0.61}, "window": [0.09, 0.85], "at_the_core": {"0/−2": 0.54}, "binding_eV_with_the_Fermi_level_at_the_window's_ends": [1.38, 2.63]}, "HSE06": {"crystal's_gap": 1.36, "in_the_perfect_crystal": {"+2/+1": 0.5, "+1/0": 0.86}, "window": [0.1, 1.22], "at_the_core": {"+2/0": 0.31, "0/−2": 0.78}, "binding_eV_with_the_Fermi_level_at_the_window's_ends": [1.39, 2.99]}}, "by_place": {"about": "r²SCAN's binding at each unlike place that it relaxed, with the charge 0 there and in the perfect crystal.", "columns": ["x from the core's middle (Å)", "y", "the clean site's volume (% over the crystal's)", "nearest atoms", "binding (eV)"], "rows": [[1.2, -0.3, 9.4, "2 As + 2 Ga at 2.46–2.53 Å", 2.02], [1.1, -0.2, 9.4, "2 As + 2 Ga at 2.46–2.53 Å", 2.02], [1.1, -0.2, 9.4, "2 As + 2 Ga at 2.46–2.53 Å", 2.01], [2.5, -0.3, 9.4, "1 As + 2 Ga at 2.40–2.44 Å", 1.44], [0.7, -0.2, 9.4, "3 As + 1 Ga at 2.42–3.00 Å", 1.44], [5.1, -1.6, 13.6, "4 As at 2.53–2.97 Å", 0.95], [-0.1, 3.1, -2.9, "2 As + 1 Ga at 2.44–2.60 Å", 0.93], [-0.3, 3.1, -2.9, "3 As + 1 Ga at 2.44–2.75 Å", 0.73], [1.8, -2.4, -3.0, "3 As + 1 Ga at 2.50–2.56 Å", 0.73], [-6.7, 13.2, -0.2, "4 As at 2.57–2.63 Å", 0.01, "between the dislocations"], [-3.5, 3.3, -5.7, "4 As at 2.51–2.61 Å", -0.09]]}, "structures_in_r²SCAN": {"about": "Of the main states. Atoms are given in Å from the guest, with z along the line, and at the core y normal to {111}. The crystal's nearest neighbours are 2.45 Å apart. A Löwdin charge depends on its basis, and suits only a comparison of the two places.", "clean_core": {"period_ang": 8.02, "in_8.02_ang_of_line": {"rings_of_3_4_5_or_7_atoms": {"4": 2, "5": 7, "7": 6}, "atoms_without_their_four_usual_neighbours": {"As bonded to 5 Ga": 2, "Ga bonded to 3 As and 1 Ga": 6}}, "shortest_and_longest_bonds_ang": {"Ga–As": [2.38, 2.72], "Ga–Ga": [2.4, 2.47]}, "least_and_greatest_bond_angle_deg": [75, 157]}, "at_the_core": {"ang_from_the_core's_middle": 1.2, "side": "away from the extra half-plane (stretched)", "clean_site's_Voronoi_volume_percent_over_the_crystal's": 9.4, "clean_site's_neighbours": {"As": 3, "Ga": 1}, "electron's_potential_energy_at_the_clean_site_over_the_far_atoms'_eV": 0.0, "nearest_atoms": "2 As + 2 Ga at 2.46–2.53 Å", "ang_off_its_site": 1.15, "host_atoms_that_moved_over_0.3_bonds": 1, "Lowdin_charge_e": 0.13, "moment_added_to_the_cell_muB": 0.0, "atoms": ["As 0.00 0.00 0.00", "As 0.61 2.17 0.99", "Ga 0.29 0.05 -2.48", "As -2.38 -0.28 -0.75", "Ga 0.67 -2.22 1.00", "As 2.04 -2.70 -0.96", "Ga 2.09 2.73 -0.94", "Ga -1.34 3.50 0.30", "Ga 0.68 -2.25 -2.97", "Ga -3.56 0.47 1.28", "As 0.72 2.32 -2.95", "Ga -2.54 -2.73 -0.88", "As -1.42 -3.46 1.12", "As -2.28 -0.27 3.24", "Ga -1.31 3.52 -2.17", "As 1.94 -2.51 3.06"]}, "in_the_perfect_crystal": {"nearest_atoms": "4 As at 2.55–2.56 Å", "ang_off_its_site": 0.0, "host_atoms_that_moved_over_0.3_bonds": 0, "Lowdin_charge_e": 0.22, "moment_added_to_the_cell_muB": 1.0, "guest's_Hirshfeld_moment_muB": 0.07, "charge_correction_eV": 0.05, "atoms": ["As 0.00 0.00 0.00", "As 0.00 2.55 0.00", "As 1.21 -0.85 2.08", "As 1.21 -0.85 -2.08", "As -2.41 -0.85 0.00", "Ga -0.02 0.02 4.05", "Ga -0.02 0.02 -4.05", "Ga -1.18 3.29 -2.04", "Ga -1.18 3.29 2.04", "Ga 1.16 -3.32 2.00", "Ga 1.16 -3.32 -2.00", "Ga -2.31 -3.32 0.00", "Ga -3.50 0.02 2.04", "Ga -3.50 0.02 -2.04", "Ga 2.36 3.29 0.00", "Ga 3.52 0.02 -2.00", "Ga 3.52 0.02 2.00"]}}, "run_times": ["r²SCAN relaxation of the host alone in the dipole's cell, with a search for lower electronic states, in our DFT code (616 atoms): 56 s on one H200.", "a search of a defect's sites and shapes, with the learned potential PET-MAD, 2 runs (576 to 616 atoms): 300 to 366 s each on 16 vCPUs (AMD EPYC).", "r²SCAN relaxation of the defect in the dipole's cell, with a search for lower electronic states, in our DFT code, 30 runs (616 atoms): 52 to 137 s each on one H200.", "r²SCAN relaxation of the defect in the dipole's cell, with a search for lower electronic states, in our DFT code, 6 runs (616 atoms): 63 to 133 s each on one H100.", "relaxations with a learned potential, and not DFT, 10 runs (576 to 616 atoms): 4 to 17 s each on one shared H100.", "r²SCAN relaxation of the host after the guest has left, in the dipole's cell, with a search for lower electronic states, in our DFT code, 2 runs (616 atoms): 70 to 78 s each on one H100.", "r²SCAN relaxation of the host after the guest has left, in the dipole's cell, with a search for lower electronic states, in our DFT code (616 atoms): 65 s on one H200.", "HSE06 single point of the defect in the dipole's cell, with a search for lower electronic states, in our DFT code, 2 runs (616 atoms): 101 s each on one H200.", "HSE06 single point of the host alone in the dipole's cell, with a search for lower electronic states, in our DFT code (616 atoms): 108 s on one H200.", "HSE06 single point of the defect in the dipole's cell, with a search for lower electronic states, in our DFT code (616 atoms): 112 s on one H100.", "r²SCAN relaxation of carriers that the clean core traps, in the dipole's cell, with a search for lower electronic states, in our DFT code, 2 runs (616 atoms): 59 to 102 s each on one H200.", "HSE06 single point of carriers that the clean core traps, in the dipole's cell, with a search for lower electronic states, in our DFT code (616 atoms): 102 s on one H200.", "dielectric-dependent r²SCAN hybrid single point of the defect in the dipole's cell, with a search for lower electronic states, in our DFT code (616 atoms): 130 s on one H200.", "dielectric-dependent r²SCAN hybrid single point of the host alone in the dipole's cell, with a search for lower electronic states, in our DFT code (616 atoms): 134 s on one H200.", "r²SCAN relaxation of the host alone in the perfect supercell, with a search for lower electronic states, in our DFT code (576 atoms): 41 s on one H100.", "r²SCAN relaxation of the defect in the perfect supercell, with a search for lower electronic states, in our DFT code, 7 runs (576 atoms): 49 to 116 s each on one H100.", "r²SCAN relaxation of the defect in the perfect supercell, with a search for lower electronic states, in our DFT code, 8 runs (576 atoms): 43 to 107 s each on one H200.", "HSE06 single point of the defect in the perfect supercell, with a search for lower electronic states, in our DFT code, 2 runs (576 atoms): 86 s each on one H200.", "HSE06 single point of the host alone in the perfect supercell, with a search for lower electronic states, in our DFT code (576 atoms): 87 s on one H200.", "HSE06 single point of the defect in the perfect supercell, with a search for lower electronic states, in our DFT code (576 atoms): 106 s on one H100.", "dielectric-dependent r²SCAN hybrid single point of the defect in the perfect supercell, with a search for lower electronic states, in our DFT code (576 atoms): 113 s on one H200.", "dielectric-dependent r²SCAN hybrid single point of the host alone in the perfect supercell, with a search for lower electronic states, in our DFT code (576 atoms): 114 s on one H200."]}